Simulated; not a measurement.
{"formula": "As2Te3", "space_group": "C2/m", "property": "the elastic constants, and the bulk, shear and Young's moduli", "method": {"name": "small strains, starting from the crystal as relaxed in PBE+D3", "program": "our DFT code", "run_in": "PBE+D3", "as_run": ["Our DFT code strained the relaxed crystal, in PBE+D3."], "by_quantity": ["bulk modulus: PBE+D3, Hill's mean"], "in_general": "The cell is strained slightly along each independent direction, its atoms are relaxed, and the elastic constants are read from the stresses, in the ground state's own method and magnetic order. The moduli are Hill's means for a dense polycrystal at 0 K. They say how a perfect crystal gives at first, and nothing of when it yields or breaks. Our DFT code, VASP or ABINIT gives the forces and stresses, and our own scripts fit the constants to them. Outside our DFT code they also relax the atoms, and they correct VASP's stress for its cutoff.", "caveats": ["The moduli of chains, molecules or separate atoms can depend strongly on how dispersion forces are treated. In our tests on seven such crystals, rVV10 multiplied r²SCAN's bulk modulus by 1.0 to 2.1, most in a noble gas and least in those with hydrogen bonds."]}, "notes": ["Our DFT code strained the relaxed crystal, in PBE+D3.", "The moduli of chains, molecules or separate atoms can depend strongly on how dispersion forces are treated. In our tests on seven such crystals, rVV10 multiplied r²SCAN's bulk modulus by 1.0 to 2.1, most in a noble gas and least in those with hydrogen bonds."], "caution": "Some of these results are doubtful; see the notes after them.", "structure": {"cell": {"a": 14.075, "b": 4.033, "c": 9.746, "beta": 96.25}, "sites": [["As", "4i", 0.1136, 0, 0.448], ["As", "4i", 0.3001, 0, 0.8587], ["Te", "4i", 0.1221, 0, 0.9607], ["Te", "4i", 0.2817, 0, 0.3414], ["Te", "4i", 0.4729, 0, 0.7155]], "relaxed_in": "PBE+D3", "starting_structure": "a measured one from the Crystallography Open Database"}, "values": {"bulk_modulus_in_GPa": 34, "shear_modulus_in_GPa": 25, "Young's_modulus_in_GPa": 61}, "notes_on_the_results": {"notes": ["Elastic constants in GPa (atoms relaxed under strains of about 1%, x along a and y in the plane of a and b): C₁₁ = 59.4, C₁₂ = 8.8, C₁₃ = 13.2, C₂₂ = 98.1, C₂₃ = 34.1, C₃₃ = 53.6, C₄₄ = 50.0, C₅₅ = 26.4, C₆₆ = 19.5, C₁₅ = −12.0, C₂₅ = 16.1, C₃₅ = 2.4, C₄₆ = 13.4.", "A polycrystal, by Hill's mean: bulk modulus 34.3 GPa, shear modulus 25.4 GPa, Young's modulus 61.0 GPa, Poisson's ratio 0.20. The crystal is so anisotropic that the mean is only a rough guide, since Reuss's and Voigt's bounds put the shear modulus between 21.2 and 29.5 GPa."]}, "run_times": {"this_calculation": ["Our DFT code, PBE+D3 relaxation in a fixed cell for the elastic constants, 9 runs (10 atoms, 1,176 k-points): from 48 s (3 steps) to 4.3 min (7 steps) on 16 vCPUs (AMD EPYC), summing to 22 min.", "Our DFT code, PBE+D3 single point for the elastic constants (10 atoms, 1,176 k-points): 16 s on 16 vCPUs (AMD EPYC).", "Together these used 5.9 vCPU-hours."]}}